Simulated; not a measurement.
{"formula": "Cs9ScO4", "space_group": "I4/mcm", "property": "a calculation that gave no result", "of": {"calculation": "the phonons' Boltzmann equation", "settings": {"functional": "r2SCAN", "temperature": 300, "grain": 100}}, "method": {"name": "the phonons' Boltzmann equation, for the crystal as relaxed in r²SCAN+rVV10", "program": "dft"}, "caution": "Some of these results are doubtful; see the notes after them.", "structure": {"cell": {"a": 15.642, "c": 12.702}, "sites": [["Cs", "4c", 0, 0, 0], ["Cs", "8h", 0.0799, 0.5799, 0], ["Cs", "8h", 0.3351, 0.8351, 0], ["Cs", "16j", 0.2723, 0, 0.25], ["Sc", "4b", 0, 0.5, 0.25], ["O", "16l", 0.0722, 0.5722, 0.3432]], "relaxed_in": "r²SCAN+rVV10", "starting_structure": "a calculated one from the Open Quantum Materials Database"}, "ground_state": {"method": "r²SCAN+rVV10", "program": "dft", "energy_above_hull_meV_per_atom": 0, "magnetic_order": "ferromagnetic", "kind_of_order_is_decided_in_this_method": false}, "notes_on_the_results": {"notes": ["Those differ slightly, which adds to the error of any difference between the runs, and can by itself fail a check.", "The conductivity isn't settled, since the calculation of too many of the first displaced supercells failed.", "The remaining notes are on the crystal's structure and ground state.", "The magnetic order is undecided, since the lowest states are too close to rank with confidence. DFT often gives a metal weak moments that the real one lacks, so this one's may not be real."]}, "run_times": {"this_calculation": ["Drawing of randomly displaced supercells: 2 s on 4 vCPUs (AMD EPYC).", "r²SCAN+rVV10 single point, 2 runs (spin-polarised): 23 min (84 atoms, 2×2×2 k-mesh) and 36 min (140 atoms, 4 k-points) on 16 vCPUs (AMD EPYC).", "r²SCAN+rVV10 single point, with its SCF unconverged, 3 runs (spin-polarised): from 35 min (84 atoms, 2×2×2 k-mesh) to 8.0 h (140 atoms, 4 k-points) on 32 vCPUs (AMD EPYC), summing to 13 h.", "r²SCAN+rVV10 single point, out of memory (140 atoms, 4 k-points, spin-polarised): 2 s on 32 vCPUs (AMD EPYC).", "r²SCAN+rVV10 single point (84 atoms, 2×2×2 k-mesh, spin-polarised): 3.5 h on 32 vCPUs (Intel Xeon).", "Together these used 548 vCPU-hours."]}}